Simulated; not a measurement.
{"formula": "Na3Sn2ClF6", "space_group": "R-3c", "property": "relaxed structure and ground state", "method": {"name": "BLYP", "program": "dft", "in_general": "The crystal is relaxed with density functional theory in a plane-wave PAW code, using BLYP, a GGA functional, with spin. DFT starts from a learned potential's guess (PET-MAD or PET-OMat) where that lies near the starting structure, and from the starting structure too where the guess goes far. A few collinear magnetic orders are tried wherever a moment survives, and the relaxation keeps the starting symmetry unless such an order lowers it. All this is at 0 K, for perfectly ordered crystals, without zero-point energy, spin–orbit coupling, a Hubbard U or long-range dispersion forces."}, "structure": {"cell": {"a": 5.888, "c": 46.869}, "sites": [["Na", "6b", 0, 0, 0], ["Na", "12c", 0, 0, 0.1846], ["Sn", "12c", 0, 0, 0.112], ["Cl", "6a", 0, 0, 0.25], ["F", "36f", 0.0418, 0.4097, 0.3082]], "relaxed_in": "BLYP", "starting_structure": "a calculated one from the Materials Cloud three-dimensional crystals database, as copied in the data set Massive Atomic Diversity", "before_relaxation": {"space_group": "R-3c", "cell": {"a": 5.726, "c": 43.025}, "sites": [["Na", "6b", 0, 0, 0], ["Na", "12c", 0, 0, 0.1845], ["Sn", "12c", 0, 0, 0.1072], ["Cl", "6a", 0, 0, 0.25], ["F", "36f", 0.0418, 0.4178, 0.3062]]}}, "values": {"volume_Å3_per_atom": 19.54, "density_g_per_cm3": 3.23, "formation_energy_eV_per_atom": -2.477, "band_gap_eV": 3.51, "least_direct_gap_eV": 3.57, "magnetic_order": "none"}, "notes_on_the_results": {"notes": ["Relaxed Na₃Sn₂ClF₆: space group R-3c, 24 atoms in the primitive cell, 19.54 Å³ per atom, 3.23 g/cm³", "Neighbours: Na1 has 6 F at 2.34 Å [NaF₆ octahedron, angles 83 to 97°]. Na2 has 6 F (3 at 2.32 and 3 at 2.59 Å) and 1 Cl at 3.06 Å. Sn has 3 F at 2.13 Å [SnF₃ trigonal pyramid]. Cl has 2 Na at 3.06 Å (180° apart). F has 1 Sn at 2.13 Å and 3 Na (1 at 2.32, 1 at 2.34 and 1 at 2.59 Å). The shortest Na–Sn distance is 3.41 Å and Na–Na 3.50 Å.", "Formation energy: −2.477 eV per atom, from bcc Na (space group Im-3m), grey Sn (space group Fd-3m), Cl₂ molecules and F₂ molecules.", "Magnetism: no moments survive from a start with parallel spins.", "Band gap (BLYP): 3.51 eV, indirect, from the zone-boundary point k = (0, 0.5, 1) to a point near k = (0.33, 0.33, 0). The least direct gap is 3.57 eV, at the zone-boundary point k = (0, 0.5, 1). Here k is in the reciprocal axes of the conventional cell."]}, "run_times": {"this_calculation": ["The learned potential PET-MAD, first guess at the structure, which DFT may not use (24 atoms): 10 s on 4 vCPUs (Intel Xeon).", "BLYP single point, 2 runs (24 atoms): 10 s (100 k-points) and 12 s (32 k-points, spin-polarised) on 4 vCPUs (AMD EPYC).", "BLYP relaxation, 2 runs (24 atoms): 7 s (25 k-points, 2 steps) and 18 s (32 k-points, 8 steps) on 4 vCPUs (AMD EPYC).", "BLYP single point with band energies, 2 runs (24 atoms, 25 k-points): 12 s (bands at 35 k-points) and 12 s (bands at 47 k-points) on 16 vCPUs (AMD EPYC).", "BLYP single point with band energies (24 atoms, 25 k-points, bands at 12 k-points): 8 s on 4 vCPUs (AMD EPYC).", "Together these used 11 vCPU-minutes."]}}